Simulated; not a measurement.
{"formula": "MgAgSb", "space_group": "F-43m", "property": "Bader charges", "method": {"name": "r²SCAN, with Bader's analysis of the density", "program": "our DFT code", "known_error": "In our tests on over 100 crystals, our DFT code's and VASP's mean charges of an element differed by 0.01 e in the median, and by about 0.3 e at most, in perchlorates, where our DFT code's match a calculation with all the electrons."}, "notes": ["A Bader charge is not an oxidation state: in a salt it's usually smaller, and in an alloy it also counts how the atoms share the space.", "Our own script averages the atoms' charges, and gives any maximum of the density on a bond between two like atoms of a non-metal or metalloid to those atoms.", "The values leave out spin–orbit coupling.", "The remaining notes are on the crystal's structure and ground state.", "A crystal with this formula and space group has been made, but this one began from another, predicted structure, and needn't have the same arrangement of atoms.", "With spin–orbit coupling a gap in r²SCAN is usually too narrow, so it needn't be nearer the real one than the gap without."], "caution": "The crystal's structure or ground state is in some doubt; see the notes after the results.", "values": {"mean_charges_e": {"Mg": 1.59, "Ag": -0.13, "Sb": -1.46}, "mean_basin_volumes_Å3": {"Mg": 7.4, "Ag": 25.3, "Sb": 41.0}}, "structure": {"cell": {"a": 6.659}, "sites": [["Mg", "4a", 0, 0, 0], ["Ag", "4b", 0.5, 0.5, 0.5], ["Sb", "4c", 0.25, 0.25, 0.25]], "relaxed_in": "r²SCAN", "starting_structure": "a calculated one from the Open Quantum Materials Database"}, "ground_state": {"method": "r²SCAN", "program": "our DFT code", "energy_above_hull_meV_per_atom": 35, "magnetic_order": "none"}, "notes_on_the_results": {"notes": ["The remaining notes are on the crystal's structure and ground state.", "Another structure of this formula, one from the Materials Project in space group F-43m too but with its atoms arranged differently, lies 15 meV per atom below the crystal.", "Another structure of this formula, a measured one (COD 1543081) in space group I-4c2, lies 12 meV per atom below the crystal.", "Without spin–orbit coupling, a narrow gap in r²SCAN of a compound of Sb, Te, Hg or Tl can be too wide as well as too narrow."]}, "run_times": {"this_property": ["Our DFT code, r²SCAN single point with Bader charges (3 atoms, 8×8×8 k-mesh): 6 s on 4 vCPUs (Intel Xeon)."]}}